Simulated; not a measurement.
{"material": "amorphous SiO₂/largely crystalline HfO₂ with an oxide layer of Rb", "family": "dipole layers between amorphous silica and largely crystalline hafnia", "design": {"dopant": "Rb", "codopant": null, "share": 50}, "added_cations_1e14_per_cm2": {"Rb": 7.26}, "method": "Learned potentials made this structure. NEP89 quenched the two films, and PET-MAD relaxed them, and then, with every mass set to 25 u, melted the middle of the stack at 5000 K, held it at 3200 K for 4.5 ps, cooled it to 1400 K in 9 ps and then to 100 K, and relaxed it. r²SCAN at 500 eV (PAW, Γ point, dipole correction) then relaxed it for up to 12 steps, towards 0.12 eV/Å. Atoms tagged 0 stayed where the potentials put them, and those tagged 2 moved as one body. The undoped stacks' and crystalline oxides' values were calculated beforehand in the DFT code, with the same PAW files. A threshold shift is the vacuum step of a blank, which is the same stack with a layer of HfO₂, less this stack's.", "check_against_measurements": "This method missed its check: for six elements, differences between mean shifts were 0.32 V off, where 0.25 was allowed and predicting no change gives 0.44. That supports a large change's direction, and not its size. The other quantities are unchecked. No measured shift was compared for Rb.", "limits": "There is no silicon channel, gate metal or fixed charge, and the layer was put at the interface by hand. The potentials have no explicit long-range electrostatics. PET-MAD's energies favour large dipoles more than r²SCAN's do, so it probably exaggerates differences between layers. The slab's free faces can set its gap. The melt's height is fixed by an assumed volume for each oxide, which the added thickness mostly repeats.", "note": "This is one small glass. Its step scatters from glass to glass by 0.6 to 1.2 V, depending on the layer, so only the mean of many is a prediction. A state's shares are as the DFT code divides it among the atoms, and another division would give other shares.", "zero_of_the_shifts": "The blank only adds HfO₂ to HfO₂, which should shift nothing, yet its vacuum step lies 0.26 ± 0.05 V from that of the stack with no layer, for an unknown cause. So the zero of these shifts is unsure by about that much, and those from the blank were mostly more negative than the measured ones.", "threshold_shift_of_all_cells_V": {"mean": -2.166, "standard_error": 0.126, "cells": 112, "mean_from_the_stack_with_no_layer": -1.906}, "r2SCAN": {"vacuum_step_hafnia_less_silica_eV": 1.227, "slab_gap_eV": 2.992, "highest_filled_state_shares": {"Si": 0.0, "O": 0.95, "Hf": 0.05, "Rb": 0.01}, "lowest_empty_state_shares": {"Si": 0.25, "O": 0.64, "Hf": 0.01, "Rb": 0.11}, "threshold_shift_V": -2.755, "largest_force_left_eV_per_angstrom": 0.085, "dopants": {"Rb": {"effective_coordination_number": 4.19, "oxygen_bond_angstrom": 2.83, "share_of_its_oxygens_on_Si": 0.43, "share_of_its_oxygens_on_Hf": 0.57}}, "Si_O_Si_bridges": 46, "oxygens_on_one_Si": 4, "O_O_bonds": 0}, "structure_from_the_learned_potentials": {"cell_angstrom": [10.5, 10.5, 30.0], "elements": "Si O O O O O O O O O Si O Si O O Si Si Si O O O O Si O O O O O Si O O Si O O O Si Si O O O O O O O O Si O Si O O Si Si Si O Si Si Si Si O O Si O O Si O O O Si O O Si O O O Hf Hf Hf O O Hf Hf O O O O Hf O O O Hf O O Hf O O O Hf O O Hf Hf Hf O Hf O O O O Hf O Hf O O O Hf Hf O O O O Hf O Hf O Hf O O O O Hf O O O O O O O Hf O O O O Hf Hf Rb O Rb O Rb Rb Rb Rb O Rb O Rb", "tags": "101111111000101100001001001001001111110001001000101111111000110011000111211211111111222211121212121221211221222221112122212122121222112111211222111111111111", "positions_angstrom": [[8.192, 6.796, 11.714], [1.604, 3.578, 8.893], [8.794, 1.593, 10.104], [1.009, 2.481, 11.195], [9.651, 6.901, 12.361], [5.524, 9.637, 10.88], [7.373, 0.448, 12.114], [5.59, 4.465, 10.365], [7.34, 8.186, 12.076], [5.848, 6.997, 9.256], [1.526, 3.075, 7.36], [8.261, 9.441, 5.629], [8.493, 1.582, 11.709], [1.726, 1.472, 7.295], [0.358, 8.835, 13.733], [1.451, 10.058, 14.141], [8.939, 3.014, 6.275], [4.393, 4.19, 7.302], [9.164, 0.213, 7.752], [5.529, 4.785, 6.244], [4.813, 1.641, 10.486], [5.599, 0.946, 6.458], [9.341, 0.075, 6.135], [1.828, 0.34, 12.68], [7.541, 5.536, 7.814], [2.897, 3.779, 6.697], [7.126, 4.102, 14.508], [0.413, 10.182, 5.873], [8.28, 0.438, 9.073], [2.789, 9.456, 14.754], [4.138, 5.215, 8.535], [7.196, 8.347, 6.261], [1.328, 5.216, 10.796], [8.087, 9.599, 9.987], [0.542, 10.402, 10.402], [0.752, 0.932, 11.666], [1.659, 9.422, 9.736], [7.3, 5.563, 12.306], [1.435, 9.415, 8.113], [3.192, 10.084, 6.224], [8.231, 4.339, 5.572], [9.831, 1.091, 12.451], [5.116, 2.912, 7.998], [6.744, 0.899, 8.788], [8.3, 6.703, 10.086], [7.1, 5.345, 6.254], [7.702, 2.66, 7.299], [7.386, 6.855, 8.757], [3.019, 10.085, 10.364], [7.171, 6.848, 5.574], [1.791, 3.692, 10.478], [4.852, 5.822, 9.812], [4.834, 3.18, 11.076], [8.114, 3.055, 12.214], [4.516, 0.08, 10.01], [0.364, 7.228, 13.469], [7.1, 9.575, 11.27], [1.708, 10.411, 6.856], [7.702, 8.119, 7.791], [9.097, 1.572, 5.484], [7.026, 4.049, 12.943], [1.827, 6.946, 12.647], [4.488, 10.1, 8.454], [6.295, 1.896, 7.596], [1.579, 7.858, 10.175], [5.548, 3.331, 12.543], [5.653, 8.899, 6.279], [4.717, 10.113, 6.844], [10.487, 3.394, 6.786], [3.28, 3.596, 11.112], [2.097, 6.62, 11.086], [3.737, 6.46, 10.831], [4.697, 5.983, 24.516], [1.172, 5.994, 20.873], [5.165, 6.186, 18.789], [6.136, 9.486, 22.99], [10.39, 2.318, 18.828], [5.068, 6.026, 16.906], [1.135, 0.589, 18.842], [7.782, 0.783, 20.325], [2.547, 7.659, 20.343], [6.354, 0.783, 18.864], [6.427, 2.474, 20.89], [6.396, 6.074, 20.765], [2.256, 5.985, 24.465], [0.886, 2.486, 22.984], [9.948, 9.485, 24.516], [5.021, 0.736, 22.698], [6.078, 4.19, 18.965], [4.978, 2.44, 19.386], [8.805, 2.597, 20.118], [10.27, 7.736, 22.702], [5.069, 9.523, 19.323], [5.022, 7.734, 22.703], [3.486, 3.546, 18.584], [10.272, 4.236, 22.7], [10.322, 9.431, 19.334], [2.256, 2.486, 24.458], [3.879, 7.953, 18.742], [8.802, 4.234, 24.093], [6.139, 2.485, 22.994], [7.651, 4.363, 20.3], [9.948, 5.985, 24.516], [7.741, 7.746, 20.395], [3.673, 2.43, 20.862], [5.021, 4.234, 22.702], [2.297, 0.733, 22.502], [9.111, 0.477, 18.731], [0.887, 5.986, 22.99], [2.256, 9.489, 24.463], [3.549, 4.233, 24.09], [7.506, 2.488, 24.472], [7.549, 4.231, 22.509], [3.888, 0.683, 18.879], [2.412, 4.119, 20.258], [10.248, 6.017, 19.332], [7.549, 0.741, 22.509], [1.144, 2.399, 20.779], [7.548, 7.735, 22.508], [4.696, 9.484, 24.514], [3.55, 0.734, 24.088], [9.136, 7.779, 18.802], [6.136, 5.984, 22.992], [10.049, 2.542, 17.0], [3.55, 7.734, 24.092], [7.506, 9.489, 24.463], [6.391, 9.51, 20.858], [2.299, 4.237, 22.504], [1.14, 9.469, 20.872], [8.801, 7.735, 24.092], [9.95, 2.484, 24.513], [10.27, 0.735, 22.698], [6.405, 7.888, 18.827], [8.698, 4.896, 18.614], [4.697, 2.483, 24.516], [0.829, 4.271, 18.956], [0.687, 0.635, 15.009], [2.471, 0.711, 20.422], [7.506, 5.986, 24.465], [8.945, 6.053, 20.832], [8.901, 9.488, 20.749], [2.299, 7.735, 22.508], [0.886, 9.485, 22.988], [8.802, 0.735, 24.093], [10.38, 3.425, 14.445], [3.651, 9.452, 20.749], [2.613, 1.304, 16.583], [3.582, 5.856, 20.12], [7.46, 2.941, 16.91], [2.411, 7.297, 16.414], [8.959, 0.005, 15.922], [7.969, 6.392, 16.227], [0.226, 6.322, 14.746], [4.391, 4.239, 15.223], [1.108, 7.709, 18.9], [4.466, 8.216, 13.191]]}, "structure_after_r2SCAN": {"cell_angstrom": [10.5, 10.5, 30.0], "elements": "Si O O O O O O O O O Si O Si O O Si Si Si O O O O Si O O O O O Si O O Si O O O Si Si O O O O O O O O Si O Si O O Si Si Si O Si Si Si Si O O Si O O Si O O O Si O O Si O O O Hf Hf Hf O O Hf Hf O O O O Hf O O O Hf O O Hf O O O Hf O O Hf Hf Hf O Hf O O O O Hf O Hf O O O Hf Hf O O O O Hf O Hf O Hf O O O O Hf O O O O O O O Hf O O O O Hf Hf Rb O Rb O Rb Rb Rb Rb O Rb O Rb", "tags": "101111111000101100001001001001001111110001001000101111111000110011000111211211111111222211121212121221211221222221112122212122121222112111211222111111111111", "positions_angstrom": [[8.2, 6.78, 11.72], [1.604, 3.578, 8.893], [8.791, 1.598, 10.094], [1.036, 2.451, 11.18], [9.665, 6.889, 12.35], [5.527, 9.618, 10.866], [7.372, 0.445, 12.085], [5.603, 4.455, 10.349], [7.35, 8.178, 12.06], [5.848, 6.997, 9.256], [1.526, 3.075, 7.36], [8.261, 9.441, 5.629], [8.493, 1.588, 11.709], [1.726, 1.472, 7.295], [0.338, 8.848, 13.69], [1.425, 10.05, 14.169], [8.939, 3.014, 6.275], [4.393, 4.19, 7.302], [9.164, 0.213, 7.752], [5.529, 4.785, 6.244], [4.82, 1.634, 10.484], [5.599, 0.946, 6.458], [9.341, 0.075, 6.135], [1.833, 0.327, 12.703], [7.541, 5.536, 7.814], [2.897, 3.779, 6.697], [7.143, 4.107, 14.533], [0.413, 10.182, 5.873], [8.28, 0.438, 9.073], [2.748, 9.426, 14.791], [4.138, 5.215, 8.535], [7.196, 8.347, 6.261], [1.341, 5.204, 10.796], [8.084, 9.593, 9.967], [0.542, 10.381, 10.418], [0.76, 0.915, 11.688], [1.657, 9.409, 9.744], [7.297, 5.553, 12.295], [1.435, 9.415, 8.113], [3.192, 10.084, 6.224], [8.231, 4.339, 5.572], [9.832, 1.093, 12.44], [5.116, 2.912, 7.998], [6.744, 0.899, 8.788], [8.303, 6.698, 10.079], [7.1, 5.345, 6.254], [7.702, 2.66, 7.299], [7.386, 6.855, 8.757], [3.015, 10.086, 10.353], [7.171, 6.848, 5.574], [1.8, 3.679, 10.483], [4.858, 5.814, 9.818], [4.852, 3.178, 11.088], [8.103, 3.05, 12.222], [4.518, 0.074, 10.019], [0.371, 7.238, 13.468], [7.104, 9.565, 11.26], [1.708, 10.411, 6.856], [7.702, 8.119, 7.791], [9.097, 1.572, 5.484], [7.026, 4.051, 12.974], [1.828, 6.971, 12.628], [4.488, 10.1, 8.454], [6.295, 1.896, 7.596], [1.594, 7.838, 10.144], [5.551, 3.337, 12.55], [5.653, 8.899, 6.279], [4.717, 10.113, 6.844], [10.487, 3.394, 6.786], [3.299, 3.592, 11.079], [2.102, 6.612, 11.085], [3.742, 6.451, 10.831], [4.74, 6.041, 24.664], [1.217, 6.051, 21.014], [5.205, 6.257, 18.954], [6.179, 9.544, 23.137], [10.434, 2.361, 19.014], [5.148, 6.118, 17.046], [1.17, 0.625, 18.995], [7.803, 0.845, 20.483], [2.58, 7.719, 20.495], [6.392, 0.849, 18.994], [6.458, 2.529, 21.026], [6.422, 6.144, 20.885], [2.299, 6.043, 24.613], [0.929, 2.543, 23.132], [9.991, 9.542, 24.664], [5.064, 0.794, 22.846], [6.102, 4.246, 19.103], [5.004, 2.494, 19.53], [8.831, 2.673, 20.257], [10.313, 7.793, 22.849], [5.104, 9.586, 19.475], [5.066, 7.792, 22.85], [3.505, 3.6, 18.701], [10.315, 4.294, 22.848], [10.354, 9.482, 19.522], [2.299, 2.543, 24.605], [3.913, 8.011, 18.89], [8.845, 4.291, 24.241], [6.182, 2.542, 23.142], [7.675, 4.421, 20.45], [9.991, 6.042, 24.664], [7.774, 7.811, 20.553], [3.701, 2.501, 20.995], [5.065, 4.291, 22.85], [2.34, 0.79, 22.65], [9.15, 0.542, 18.918], [0.93, 6.044, 23.138], [2.299, 9.546, 24.61], [3.593, 4.29, 24.238], [7.55, 2.545, 24.62], [7.593, 4.288, 22.657], [3.912, 0.739, 19.011], [2.443, 4.184, 20.399], [10.276, 6.076, 19.496], [7.592, 0.798, 22.657], [1.177, 2.448, 20.903], [7.592, 7.792, 22.656], [4.74, 9.542, 24.661], [3.593, 0.791, 24.235], [9.165, 7.842, 18.959], [6.179, 6.041, 23.14], [10.153, 2.552, 17.152], [3.594, 7.791, 24.239], [7.549, 9.546, 24.61], [6.435, 9.578, 20.991], [2.343, 4.294, 22.651], [1.196, 9.516, 21.018], [8.844, 7.792, 24.24], [9.993, 2.541, 24.661], [10.313, 0.792, 22.846], [6.448, 7.957, 18.966], [8.71, 4.98, 18.75], [4.74, 2.54, 24.664], [0.848, 4.329, 19.11], [0.657, 0.637, 15.015], [2.513, 0.763, 20.573], [7.55, 6.044, 24.612], [8.975, 6.102, 20.986], [8.943, 9.54, 20.922], [2.342, 7.792, 22.655], [0.93, 9.543, 23.136], [8.845, 0.792, 24.24], [10.385, 3.446, 14.612], [3.702, 9.513, 20.895], [2.51, 1.313, 16.743], [3.618, 5.91, 20.256], [7.57, 3.126, 17.066], [2.438, 7.326, 16.598], [8.974, 0.121, 16.198], [7.951, 6.571, 16.491], [0.268, 6.335, 14.745], [4.487, 4.102, 15.671], [1.144, 7.764, 19.044], [4.451, 8.195, 13.289]]}, "run_times": ["melt and quench of 2 cells with the learned potential PET-MAD, 64 runs (156 atoms): 2,021 to 5,232 s each on 4 vCPUs (AMD EPYC, Intel Xeon).", "r²SCAN relaxation, 121 runs (156 atoms): 140 to 1,164 s each on 16 vCPUs (AMD EPYC, Intel Xeon).", "HSE06 single point, 4 runs (156 atoms): 389 to 1,005 s each on 16 vCPUs (AMD EPYC, Intel Xeon)."]}